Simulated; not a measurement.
{"material": "amorphous In₈₅Ge₁₅ oxide", "nominal_atomic_percent": {"Ge": 5.83, "In": 33.01, "O": 61.17}, "how_its_cells_were_made": "The learned potential PET-MAD-S 1.6 cooled 6 melts of about 103 atoms (starting temperature 2900 to 3500 K) at 65 to 210 K/ps, with its pressure corrected to DFT's, to 45% of their starting temperature, and then to 300 K in a few ps. VASP, in r²SCAN+rVV10 without spin, then relaxed each glass's atoms and volume at 0 K. Springs kept the hot anions from pairing. So fast a quench leaves more disorder than a real glass has, and the composition may really crystallise or unmix.", "cell": "Number 1 of 6. One cell's values scatter about the glass's.", "atoms_in_the_cell": {"Ge": 6, "In": 34, "O": 63}, "structure": {"method": "A learned potential's quench, last relaxed in r²SCAN+rVV10 by our DFT code.", "cubic_cell_side_angstrom": 11.072, "positions_angstrom": {"Ge": [[6.11, 8.77, 1.68], [6.56, 7.06, 7.85], [2.5, 8.33, 3.71], [4.06, 0.7, 10.51], [6.24, 4.19, 4.88], [0.61, 4.92, 0.28]], "In": [[0.78, 0.25, 0.17], [0.51, 10.65, 3.49], [7.1, 0.98, 9.48], [3.9, 5.8, 5.95], [10.83, 3.81, 6.1], [8.58, 0.22, 1.65], [9.99, 6.28, 9.12], [10.89, 7.78, 1.25], [6.01, 2.36, 2.13], [8.73, 8.72, 3.84], [4.47, 9.17, 8.46], [2.43, 3.07, 8.2], [2.51, 6.22, 9.19], [1.07, 5.43, 3.44], [4.66, 5.76, 2.68], [6.04, 5.63, 10.64], [8.93, 3.03, 11.07], [8.78, 9.39, 7.05], [8.9, 6.27, 5.7], [10.35, 1.17, 8.01], [2.91, 8.65, 0.64], [5.85, 9.26, 5.21], [8.07, 8.73, 10.09], [2.92, 2.78, 4.59], [0.73, 7.64, 6.09], [2.83, 10.7, 5.93], [3.54, 0.2, 2.67], [3.35, 3.64, 0.21], [0.02, 2.47, 2.5], [0.99, 9.48, 8.86], [8.48, 5.2, 2.2], [7.92, 3.62, 7.64], [8.31, 1.24, 4.74], [5.25, 1.69, 6.58]], "O": [[6.02, 7.05, 1.24], [6.29, 2.39, 8.2], [10.67, 5.62, 1.77], [4.71, 3.8, 5.79], [6.19, 8.1, 9.3], [4.8, 7.21, 7.34], [6.84, 4.04, 3.22], [0.93, 7.5, 3.09], [1.41, 1.03, 1.95], [3.92, 9.51, 4.34], [4.96, 4.17, 1.38], [10.64, 10.24, 7.35], [6.85, 5.48, 8.6], [9.96, 9.52, 2.36], [7.09, 7.87, 6.29], [7.18, 0.8, 3.0], [0.82, 0.53, 9.24], [7.93, 10.27, 5.31], [1.3, 9.35, 4.93], [4.51, 1.79, 3.62], [3.46, 7.42, 2.39], [6.67, 8.8, 3.34], [3.61, 2.21, 9.7], [7.25, 1.67, 0.38], [10.0, 0.9, 3.55], [5.52, 5.92, 4.54], [7.69, 4.75, 0.34], [9.79, 8.17, 5.61], [8.55, 7.6, 8.26], [6.74, 2.41, 5.35], [3.19, 1.76, 6.61], [8.85, 2.28, 9.09], [1.75, 4.22, 9.97], [0.63, 7.36, 8.21], [1.26, 6.55, 11.04], [3.04, 4.78, 3.83], [7.46, 9.58, 0.82], [8.23, 10.43, 8.87], [9.41, 7.39, 10.87], [7.47, 4.83, 5.97], [2.14, 9.65, 2.4], [2.6, 9.53, 7.56], [0.65, 2.62, 7.43], [11.02, 5.74, 5.28], [4.31, 1.47, 1.0], [4.7, 9.73, 1.38], [2.79, 10.65, 10.76], [9.59, 5.02, 7.45], [5.07, 10.56, 6.67], [9.3, 2.26, 6.34], [0.77, 3.37, 4.26], [4.13, 5.31, 10.16], [1.49, 3.87, 1.45], [10.02, 1.18, 0.54], [9.28, 3.28, 2.09], [10.28, 4.55, 10.34], [8.61, 6.64, 3.62], [3.19, 8.11, 9.77], [0.67, 9.22, 11.0], [5.27, 10.93, 9.57], [2.58, 5.05, 7.41], [2.12, 0.77, 4.36], [2.57, 7.18, 5.15]]}}, "density": {"method": "The volume that VASP's r²SCAN+rVV10 gave after the learned potential's quench.", "known_error": "It was 4% from the measured density (root mean square) in 45 oxide glasses and dense films.", "g_per_cm3": 6.54}, "thermal_conductivity": {"method": "Calculated by the harmonic theory of Allen and Feldman, in r²SCAN+rVV10 without spin, by our plane-wave PAW DFT code. That relaxed the cell's atoms again at its volume, to 0.003 eV/Å, and found its force constants by perturbation theory, at 500 eV and Γ. They were interpolated to 4×4×4 wavevectors, with the long-ranged forces of the Born charges. A mode's diffusivity sums its couplings to the others by the heat flux, and we gave that sum's delta function a Gaussian's standard deviation of 0.96 meV, which is four spacings of the lower half of the modes. The modes have Bose–Einstein statistics, and the structure is frozen at every temperature. Anharmonicity, the long free paths of sound waves, any electrons' heat and a film's interfaces are left out.", "known_error": "It usually reads low, and it failed its check on films. For about 55 bulk oxide glasses at room temperature, it gave a median 0.8 of the measured value, and 0.65 to 1.1 for eight in ten. About a quarter of those were measured as diffusivities, which we multiplied by our own heat capacities. For 19 oxide and nitride films the median was 0.8 too, but that range was 0.5 to 1.6, and it predicted the changes between one laboratory's films no better than assuming none. In–Zn and In–Ga–Zn oxides read 0.45 to 0.75, and no oxide of Hf or Zr could be checked. Other temperatures are nearly unchecked, and the cold values can be much lower still, as Si₃N₄'s was at 100 K.", "at_300_k_w_per_m_k": 0.758, "along_x_y_and_z_at_300_k_w_per_m_k": [0.751, 0.762, 0.762], "by_temperature_w_per_m_k": {"100 K": 0.442, "150 K": 0.571, "200 K": 0.658, "250 K": 0.718, "300 K": 0.758, "400 K": 0.807, "500 K": 0.834, "600 K": 0.849}}, "dielectric_response": {"method": "Perturbation theory in r²SCAN+rVV10 by our DFT code, on a shifted 2×2×2 mesh, with the ions' part from the harmonic modes at Γ. One soft mode can dominate that part in a cell.", "known_error": "These weren't themselves checked against measurements. In 356 oxide cells both constants were a median 2% above those of a method in VASP, whose static constant erred by about 25% against measured oxides. That one was 1.6 to 1.8 times too high for five of nine films with much La or Zr, and only 0.4 to 0.6 of the four highest measured constants, those of Nb₂O₅, SrTa₂O₆, LaLuO₃ and a bismuth borate.", "electronic_dielectric_constant": 4.32, "static_dielectric_constant": 15.8, "mean_born_charges_e": {"Ge": 3.56, "In": 3.27, "O": -2.1}}, "notes_on_the_results": {"remarks": ["1 of the 6 melts showed Bragg peaks at first, and ended amorphous only when cooled again, faster."]}, "run_times": ["r²SCAN+rVV10 relaxation, perturbation theory with a field and Allen–Feldman sums in our DFT code (103 atoms): 847 s on 16 vCPUs (AMD EPYC)."]}